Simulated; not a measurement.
{"formula": "Na3FeF6", "space_group": "P2_1/c", "property": "orbital make-up of the electronic states", "method": {"name": "r²SCAN+U (U = 2.5 eV on Fe), with Löwdin's projections of the states", "program": "our DFT code", "known_error": "In our tests on eleven compounds of Cr to Ni, VASP's U, which acts on other orbitals than our DFT code's, gave the d states 1 to 9 points more of the valence edge, in one made the lowest empty state another band's, and moved the d states' centre up by up to 0.4 eV and the anion's p down by up to 0.6 in the five where those were compared, while another choice of orbitals often changes a share by 10 to 60% of itself."}, "notes": ["Our DFT code projects the states on free atoms' orbitals, made orthogonal by Löwdin's method, and our own script averages over energy, so counts and shares are approximate.", "A shell's centre is the mean energy of the middle 80% of its filled states, over all its element's atoms, and its marks are the means around their 10% and 90% points. Its count includes its share of the bonds, so a formally empty shell has one too.", "What a shell has below the lowest energy that is counted, as in the 2s bands of N, O and F, is left out, so its count can be short.", "Energies are from the valence-band top, and states are counted down to −12 eV. A shell may have gaps between its marks, so its centre is a mean and needn't be a level. Weight in a distant band can pull a mark far out, and the centre too.", "The U lowers the filled states of the shell that it acts on and raises the empty ones, so these figures depend on its size.", "The shares of the highest filled and the lowest empty state are means over any states that are degenerate with them. Those within 0.3 eV can differ, since a flatter band nearby can outweigh that state.", "The rest of the states lies in shells that aren't named, such as most elements' outer s, or in no orbital, as between the atoms. Most metals' empty p shells aren't projected on, so their neighbours' counts and shares take in part of that weight.", "The remaining notes are on the crystal's structure and ground state.", "In our tests on five chlorides and bromides, the gap in r²SCAN with a U was up to 1.5 eV too narrow. We have tested no fluoride, whose gap may be several eV too narrow.", "r²SCAN+U can choose the wrong magnetic order, or give one to a crystal that really has none."], "caution": "The crystal's structure or ground state is in some doubt; see the notes after the results.", "values": {"filled_shells": {"Fe 3d": {"electrons_per_atom": 5.5, "centre_eV": -4.92, "lower_mark_eV": -6.0, "upper_mark_eV": -1.0}, "F 2p": {"electrons_per_atom": 5.7, "centre_eV": -1.94, "lower_mark_eV": -3.4, "upper_mark_eV": -0.9}}, "shares_within_0.3_eV_of_the_valence_band_top_percent": {"F 2p": 73, "Fe 3d": 25, "the rest": 2}, "shares_within_0.3_eV_of_the_conduction_band_bottom_percent": {"Fe 3d": 92, "F 2p": 7, "the rest": 1}, "shares_of_the_highest_filled_state_percent": {"F 2p": 73, "Fe 3d": 25, "the rest": 1}, "shares_of_the_lowest_empty_state_percent": {"Fe 3d": 92, "F 2p": 7, "the rest": 1}}, "structure": {"cell": {"a": 5.453, "b": 5.727, "c": 9.543, "beta": 124.14}, "sites": [["Na", "2a", 0, 0, 0], ["Na", "4e", 0.2237, 0.0622, 0.7437], ["Fe", "2d", 0.5, 0, 0.5], ["F", "4e", 0.1565, 0.1786, 0.4459], ["F", "4e", 0.2562, 0.7193, 0.4252], ["F", "4e", 0.3945, 0.0589, 0.2717]], "relaxed_in": "r²SCAN+U (U = 2.5 eV on Fe)", "starting_structure": "a measured one from the Crystallography Open Database"}, "ground_state": {"method": "r²SCAN+U", "program": "our DFT code", "energy_above_hull_meV_per_atom": 0, "magnetic_order": "antiferromagnetic", "kind_of_order_is_decided_in_this_method": false}, "notes_on_the_results": {"notes": ["The remaining notes are on the crystal's structure and ground state.", "The crystal's relaxation began in space group P2_1 with 20 atoms in the primitive cell, and ended within 0.03 Å of the higher symmetry of space group P2_1/c.", "The magnetic order is undecided, since the lowest states are too close to rank with confidence."]}, "run_times": {"this_property": ["Our DFT code, r²SCAN+U single point with density of states (20 atoms, 100 k-points, 700-point k-mesh for the density of states, spin-polarised): 3.3 min on 16 vCPUs (AMD EPYC)."]}}